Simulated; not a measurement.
{"formula": "Mn3Pd12Sb", "space_group": "P4/mmm", "property": "magnetic moments under pressure", "method": {"name": "r²SCAN, from cells of slightly less and more volume with the shape and atoms relaxed, at 0 K", "program": "dft", "known_error": "In our tests of r²SCAN on three strongly magnetic metals, the net moment's fall with pressure was within 12% of the measured one in two of them, but three times too small in YFe₂, and in 29 crystals whose d ln m/d ln V was 1 or more, another meta-GGA found no magnetic order in half, and typically differed by a factor of two in the rest."}, "notes": ["The values leave out spin–orbit coupling.", "The remaining notes are on the crystal's structure and ground state.", "r²SCAN can give a metal moments that are too large, or that the real one lacks, and can choose the wrong order."], "caution": "The crystal's structure or ground state is in some doubt; see the notes after the results.", "structure": {"cell": {"a": 3.945, "c": 15.621}, "sites": [["Mn", "1a", 0, 0, 0], ["Mn", "2g", 0, 0, 0.2449], ["Pd", "1c", 0.5, 0.5, 0], ["Pd", "1d", 0.5, 0.5, 0.5], ["Pd", "2h", 0.5, 0.5, 0.2466], ["Pd", "4i", 0, 0.5, 0.1227], ["Pd", "4i", 0, 0.5, 0.3703], ["Sb", "1b", 0, 0, 0.5]], "relaxed_in": "r²SCAN", "starting_structure": "a calculated one from the Alexandria database"}, "values": {"log_moment_slope_with_log_volume": 0.18, "hydrostatic_bulk_modulus_GPa": 163}, "ground_state": {"method": "r²SCAN", "program": "dft", "energy_above_hull_meV_per_atom": 9, "magnetic_order": "ferromagnetic", "kind_of_order_is_decided_in_this_method": false}, "notes_on_the_results": {"notes": ["With 2% less and more volume (steps of 0.02 in ln V), and the shape and atoms relaxed, in the same magnetic order, the pressure changes by +3.43 and −3.08 GPa, which is a bulk modulus of 163 GPa. Each 1% of volume changes a by 0.33% and c by 0.34%.", "The integral of the spin density's size, which is 0.99 μB per atom, changes by −0.38% when squeezed and by +0.32% when stretched, so d ln m/d ln V is 0.18. The net moment changes by −0.058 and +0.053 μB per formula unit.", "The remaining notes are on the crystal's structure and ground state.", "The magnetic order is undecided, since the lowest states are too close to rank with confidence."]}, "run_times": {"this_property": ["r²SCAN relaxation in a fixed cell, 7 runs (16 atoms, 392 k-points, spin-polarised): from 33 s (3 steps) to 88 s (1 step) on 16 vCPUs, summing to 6.9 min."]}}